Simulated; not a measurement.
{"formula": "ZnGa2Se2S2", "space_group": "P1", "property": "dielectric response", "method": {"name": "r²SCAN perturbation theory, at 0 K", "program": "dft", "known_error": "In our tests against measurements, in r²SCAN, electronic permittivities of main-group and closed-shell compounds were typically 4% too high (65 crystals), and static ones under 20 were 4% off (85, mostly measured at room temperature)."}, "notes": ["The indices and the reflectance, at normal incidence, hold well below the gap and above the vibrations, and the polarisability is by Clausius and Mossotti's relation. A single permittivity is a mean over directions, and the single index and the reflectance follow from the mean electronic permittivity. The principal indices are listed lowest first, and the birefringence is their spread.", "Tensors have x along a and y in the plane of a and b, and a Born tensor is that of the atom at its site's listed position, with a row for each direction of the field. An element's sites are numbered in the structure's order.", "The listed frequencies are harmonic, at Γ and transverse, with each degenerate set given once. Stability away from Γ wasn't calculated.", "The static permittivity is for a cell that keeps its shape, so it leaves out any part from a piezoelectric strain.", "The remaining notes are on the crystal's structure and ground state.", "The gap in r²SCAN is typically 20 to 30% too narrow, by our tests."], "caution": "Some of these results are doubtful; see the notes after them.", "values": {"static_permittivity": 9.22, "electronic_permittivity": 6.11, "ionic_permittivity": 3.1, "refractive_index": 2.47, "principal_refractive_indices": [2.45, 2.467, 2.5], "birefringence": 0.049, "reflectance_below_the_gap": 0.18, "electronic_polarisability_Å3_per_formula_unit": 23.8, "static_permittivity_tensor": [[8.97, -0.01, 0.06], [-0.01, 9.08, 0.23], [0.06, 0.23, 9.6]], "electronic_permittivity_tensor": [[6.01, -0.01, 0.04], [-0.01, 6.1, -0.04], [0.04, -0.04, 6.23]], "born_charges_e": [{"site": "Zn", "mean": 2.05, "tensor": [[2.17, 0.31, -0.04], [-0.31, 2.19, 0.01], [-0.08, 0, 1.78]]}, {"site": "Ga1", "mean": 2.65, "tensor": [[2.4, 0.19, -0.01], [-0.2, 2.39, -0.01], [0.02, 0.09, 3.15]]}, {"site": "Ga2", "mean": 2.65, "tensor": [[2.7, -0.54, 0.04], [0.54, 2.72, 0.02], [0.09, 0.02, 2.55]]}, {"site": "Se1", "mean": -1.66, "tensor": [[-1.51, -0.37, 0.26], [-0.4, -1.78, -0.47], [0.29, -0.44, -1.7]]}, {"site": "Se2", "mean": -1.64, "tensor": [[-1.75, 0.39, -0.43], [0.37, -1.52, -0.4], [-0.44, -0.43, -1.65]]}, {"site": "S1", "mean": -2.02, "tensor": [[-2.12, 0.39, 0.59], [0.39, -1.88, 0.29], [0.48, 0.26, -2.07]]}, {"site": "S2", "mean": -2.02, "tensor": [[-1.89, -0.37, -0.41], [-0.4, -2.12, 0.57], [-0.36, 0.5, -2.05]]}], "infrared_active_frequencies_cm-1": [92, 94, 102, 120, 121, 154, 178, 205, 208, 229, 240, 251, 252, 263, 313, 330, 342, 347], "permittivity_that_each_adds": [0.12, 0.14, 0.01, 0.02, 0.02, 0.39, 0.04, 0.21, 0.25, 0.07, 0.41, 0.2, 0.06, 0.18, 0.37, 0.27, 0.26, 0.09], "other_optical_frequencies_cm-1": [], "highest_polar_longitudinal_frequency_cm-1": 378}, "structure": {"cell": {"a": 5.427, "b": 5.458, "c": 6.532, "alpha": 113.81, "beta": 114.32, "gamma": 90.05}, "sites": [["Zn", "1a", 0, 0, 0], ["Ga", "1a", 0.2604, 0.7597, 0.4988], ["Ga", "1a", 0.4989, 0.518, 0.9976], ["Se", "1a", 0.1065, 0.1421, 0.7287], ["Se", "1a", 0.8692, 0.3859, 0.269], ["S", "1a", 0.3841, 0.8827, 0.2522], ["S", "1a", 0.6221, 0.63, 0.745]], "relaxed_in": "r²SCAN", "starting_structure": "a calculated one from the Open Quantum Materials Database"}, "ground_state": {"method": "r²SCAN", "program": "dft", "energy_above_hull_meV_per_atom": 5, "magnetic_order": "none"}, "notes_on_the_results": {"notes": ["The k-mesh may be coarse for the vibrations. It wasn't refined further, since a small error in their forces would change the static permittivity by under 4%.", "Of the 3.10 that the ions add to the mean permittivity, 0.41 comes from the vibration at 240 cm⁻¹ (kinetic energy 50% Se and 47% Ga), 0.39 from that at 154 cm⁻¹ (50% Ga, 33% S and 13% Se) and 0.37 from that at 313 cm⁻¹ (77% S and 21% Ga). The lowest vibration that adds 0.1 or more is at 92 cm⁻¹ (42% Se, 28% Zn and 21% Ga), and adds 0.12. The polar vibrations' mean frequency, weighted by what each adds and taken over inverse squares, is 190 cm⁻¹.", "The lowest optical vibration's kinetic energy is 42% Se, 28% Zn and 21% Ga, and the highest one's 85% S and 14% Ga."]}, "run_times": {"this_property": ["r²SCAN DFPT Γ-point phonons, permittivity and Born charges with their ground state (7 atoms, 100 k-points, further k-points of its own for the field's response): 67 s on 16 vCPUs (AMD EPYC)."]}}